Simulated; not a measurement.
{"formula": "Au6Sn2Ge", "space_group": "C2/m", "property": "plasma frequency and Fermi velocity", "method": {"name": "r²SCAN", "program": "The DFT code and BoltzTraP2 26.3.1", "known_error": "In our tests on 28 metals, its plasma frequencies missed the measured ones by 13% in the median and were mostly too high, most of all in the magnets Fe and FeSn, at 1.7 and 2.6 times the measured."}, "notes": ["BoltzTraP2 interpolated the bands from 2570 irreducible k-points. The sums over the Fermi surface are at 300 K, without spin–orbit coupling. The plasma frequency is Drude's, unscreened. All electrons are taken to have one mean free path λ, which isn't calculated. Correlations that make electrons heavier are left out."], "structure": {"cell": {"a": 17.063, "b": 3.73, "c": 6.351, "beta": 110}, "sites": [["Au", "4i", 0.1103, 0, 0.8166], ["Au", "4i", 0.2621, 0, 0.1863], ["Au", "4i", 0.471, 0, 0.6818], ["Sn", "4i", 0.1614, 0, 0.4442], ["Ge", "2a", 0, 0, 0]], "relaxed_in": "r²SCAN", "starting_structure": "a calculated one from the Alexandria database"}, "values": {"plasma_frequency_eV": 5.27, "rms_fermi_velocity_1e5_m_per_s": 7.98, "resistivity_times_mean_free_path_1e-16_ohm_m2": 15.4, "lowest_plasma_frequency_eV": 4.96, "highest_plasma_frequency_eV": 5.74, "resistivity_times_mean_free_path_along_best_axis_1e-16_ohm_m2": 13.8, "resistivity_times_mean_free_path_along_worst_axis_1e-16_ohm_m2": 16.6}, "ground_state": {"method": "r²SCAN", "program": "dft", "energy_above_hull_meV_per_atom": 110, "magnetic_order": "none"}, "notes_on_the_results": {"notes": ["The plasma frequency is 5.74 eV at 24° from c, 5.08 along b and 4.96 at 22° from [101], with a root mean square of 5.27. On their own k-mesh, these sums have 0.35 states per eV and atom at the Fermi level.", "The resistivity times λ is 13.8 × 10⁻¹⁶ Ω m² at 19° from [10−1], 16.0 along b and 16.6 at 32° from [101], with a harmonic mean of 15.4."]}, "run_times": {"this_property": ["r²SCAN single point with band energies, 9 runs (9 atoms, 240 k-points): from 7 s (bands at 112 k-points) to 61 s (bands at 857 k-points) on 16 vCPUs, summing to 4.2 min.", "BoltzTraP2, band interpolation and Boltzmann transport, 4 runs (9 atoms): from 8 s (5 bands, 112 irreducible k-points) to 39 s (6 bands, 2,570 irreducible k-points) on 4 vCPUs (AMD EPYC), summing to 72 s.", "Together these used 71 vCPU-minutes."]}}